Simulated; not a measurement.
{"formula": "InCrCl3", "space_group": "Pm-3m", "property": "band gap", "method": {"name": "HSE06, without phonons or spin–orbit coupling", "program": "dft", "known_error": "In our tests HSE06 and r²SCAN disagreed on which magnets are half-metals, as on Co₂MnSi and Co₂FeSi, and we have no test of one spin's gap against measurement."}, "notes": ["HSE06 exaggerates a metal's splitting of the spins, and can make a half-metal of one that really has no such gap, or no moments.", "The calculation keeps the crystal's symmetry, so it could miss a gap that needs orbitals or charges to order, or atoms to pair.", "The remaining notes are on the crystal's structure and ground state.", "r²SCAN+U can choose the wrong magnetic order, or give one to a crystal that really has none."], "caution": "The crystal's structure or ground state is in some doubt; see the notes after the results.", "values": {"band_gap_eV": 0.0, "gap_of_one_spin_eV": 4.31, "sizes_of_the_largest_moments_within_atomic_spheres_μB": {"Cr": 3.57}}, "structure": {"cell": {"a": 4.953}, "sites": [["In", "1a", 0, 0, 0], ["Cr", "1b", 0.5, 0.5, 0.5], ["Cl", "3c", 0, 0.5, 0.5]], "relaxed_in": "r²SCAN+U (U = 1 eV on Cr)", "starting_structure": "a calculated one from the Alexandria database"}, "ground_state": {"method": "r²SCAN+U", "program": "dft", "energy_above_hull_meV_per_atom": 30, "band_gap_eV": 0.0, "magnetic_order": "ferromagnetic"}, "notes_on_the_results": {"notes": ["It is a half-metal in HSE06: the minority spin has a gap of 4.31 eV, with the Fermi level about 2.5 eV above the gap's lower edge.", "In r²SCAN+U it is a half-metal too.", "The remaining notes are on the crystal's structure and ground state.", "The Cr ions lie on a symmetry axis and, by a rough count from the net moment, may have their d level partly filled, and no run started from a Jahn–Teller distortion that alternates from ion to ion. So r²SCAN+U could have missed a gap that needs such a distortion, or an order of the orbitals or charges.", "The crystal comes out as a metal with its U, which suits insulators: a U favours moments, and an order of charges or orbitals that would open a gap can be missed."]}, "run_times": {"this_property": ["HSE06 single point with band energies, 2 runs (5 atoms, 128 k-points, bands at 3 k-points, spin-polarised): 45 to 47 s each on 16 vCPUs (Intel Xeon).", "PBEsol+U single point, 6 runs (5 atoms, 3×3×3 k-mesh, spin-polarised): 3 to 18 s each on 4 vCPUs (Intel Xeon), summing to 40 s.", "PBEsol+U search for the lowest filling of the orbitals (5 atoms, 3×3×3 k-mesh, spin-polarised, light settings): 6 s on 4 vCPUs (Intel Xeon).", "Together these used 28 vCPU-minutes."]}}